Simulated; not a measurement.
{"formula": "Ca8Rh3Au2", "space_group": "Cmmm", "property": "plasma frequency and Fermi velocity", "method": {"name": "r²SCAN", "program": "The DFT code and BoltzTraP2 26.3.1", "known_error": "In our tests on 28 metals, its plasma frequencies missed the measured ones by 13% in the median and were mostly too high, most of all in the magnets Fe and FeSn, at 1.7 and 2.6 times the measured."}, "notes": ["BoltzTraP2 interpolated the bands from 729 irreducible k-points. The sums over the Fermi surface are at 300 K, without spin–orbit coupling. The plasma frequency is Drude's, unscreened. All electrons are taken to have one mean free path λ, which isn't calculated. Correlations that make electrons heavier are left out."], "values": {"plasma_frequency_eV": 1.96, "rms_fermi_velocity_1e5_m_per_s": 3.65, "resistivity_times_mean_free_path_1e-16_ohm_m2": 48.6, "lowest_plasma_frequency_eV": 1.72, "highest_plasma_frequency_eV": 2.2, "resistivity_times_mean_free_path_along_best_axis_1e-16_ohm_m2": 39.7, "resistivity_times_mean_free_path_along_worst_axis_1e-16_ohm_m2": 63.7}, "structure": {"cell": {"a": 9.831, "b": 14.145, "c": 4.936}, "sites": [["Ca", "4i", 0, 0.1174, 0], ["Ca", "4i", 0, 0.3826, 0], ["Ca", "8q", 0.2475, 0.3832, 0.5], ["Rh", "2c", 0.5, 0, 0.5], ["Rh", "4g", 0.2538, 0, 0], ["Au", "4j", 0, 0.2502, 0.5]], "relaxed_in": "r²SCAN", "starting_structure": "a calculated one from the Alexandria database"}, "ground_state": {"method": "r²SCAN", "program": "dft", "energy_above_hull_meV_per_atom": 57, "magnetic_order": "none"}, "notes_on_the_results": {"notes": ["The plasma frequency is 2.20 eV along c, 1.95 along a and 1.72 along b, with a root mean square of 1.96. On their own k-mesh, these sums have 0.29 states per eV and atom at the Fermi level.", "The resistivity times λ is 39.7 × 10⁻¹⁶ Ω m² along c, 48.0 along a and 63.7 along b, with a harmonic mean of 48.6."]}, "run_times": {"this_property": ["r²SCAN single point with band energies, 7 runs (13 atoms, 120 k-points): from 10 s (bands at 48 k-points) to 36 s (bands at 320 k-points) on 16 vCPUs (AMD EPYC), summing to 3.3 min.", "BoltzTraP2, band interpolation and Boltzmann transport, 4 runs (13 atoms, 7 bands): from 3 s (48 irreducible k-points) to 5 s (729 irreducible k-points) on 4 vCPUs, summing to 14 s.", "Together these used 53 vCPU-minutes."]}}